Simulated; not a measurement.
{"material": "amorphous Sn₅₃Ga₃₇In₁₀ oxide", "family": "amorphous oxide semiconductors", "design": {"base": "Sn", "second": "In", "second_percent": 10, "third": "Ga", "third_percent": 37, "fourth": null, "fourth_percent": 0}, "nominal_atomic_percent": {"Ga": 13.38, "In": 3.62, "O": 63.83, "Sn": 19.17}, "method": "One cell of this glass, which learned potentials quenched from the melt and DFT then relaxed. One cell's values scatter about the glass's. Springs kept the hot anions from pairing. So fast a quench leaves more disorder than a real glass has, and the composition may really crystallise or unmix. VASP then calculated the cells in r²SCAN+rVV10 at one k-point, without spin. A cell counts as relaxed if no force is over 0.15 eV/Å. A learned potential proposes how the ions follow a strain or a field, and directions in which it slides are pinned. That can leave one cell's modulus a fifth too high. The moduli are Voigt's averages, an upper bound. Neighbours are counted within 1.32 times the cation's usual distance to its three nearest anions, and their means are over the cations. The mean bond length averages each kind of bond's median. The formation energy is from the elements' crystals and molecules, whose runs had their own cutoff and k-meshes, with no correction. The electrons' responses are plain r²SCAN's. ε∞ is from our DFT code, by perturbation theory on a 3×3×3 mesh, with the cells as VASP had relaxed them. The ions' part of κ is VASP's, with Born charges from a finite field at one k-point. The spectrum is VASP's, of independent electrons on a 3×3×3 mesh, with the empty bands raised by HSE06's shift. Tauc's line is fitted where α is 30,000 to 200,000 per cm, and no gap is given where it ends well below the cells' lowest transitions. The index is at 633 nm, from our DFT code's ε∞, with that spectrum's dispersion.", "check_against_measurements": {"summary": "Against measurements on dense films and bulk glasses of oxides and oxynitrides, this method's mean error, and its root-mean-square error in a change, were: density 1% low and 5% (45 cases); Young's modulus 18% low and 21% (29 cases); index 1% high and 3% (34 cases); dielectric constant κ 3% low and 37% (76 cases); Tauc gap 13% low and 23% (31 cases, and 1 with no value). Over amorphous materials of all sorts, they were 1% high and 2% for 50 bond lengths, and 1% high and 13% for 53 coordination numbers. No formation energy or thermal conductivity was compared. Those cases had ε∞ from VASP's finite field at one k-point, so the index and κ with our DFT code's ε∞ haven't been compared with measurements.", "properties": {"density": {"bar": "met", "least_change_taken_as_resolved": "12%"}, "Young's modulus": {"bar": "missed, with an error in a change of 21% (23% among films), against a bar of 11% and 64% for predicting no change", "least_change_taken_as_resolved": "26%"}, "refractive index": {"bar": "missed, with an error in a change of 4.1% among films, against a bar of 3.5% and 19% for predicting no change", "least_change_taken_as_resolved": "7%"}, "dielectric constant κ": {"bar": "missed, with an error in a change of 37% (45% among films), against a bar of 15% and 90% for predicting no change", "least_change_taken_as_resolved": "57%"}, "mean bond length": {"bar": "missed, with an error in a change of 2.7% among films, against a bar of 2% and 22% for predicting no change", "least_change_taken_as_resolved": "4%"}, "mean coordination number": {"bar": "missed, with an error in a change of 13% (15% among films), against a bar of 10% and 69% for predicting no change", "least_change_taken_as_resolved": "17%"}}}, "atoms_in_the_cell": {"Ga": 13, "In": 3, "O": 62, "Sn": 19}, "density_g_per_cm3": 6.213, "youngs_modulus_gpa": 134.382, "mean_coordination": 5.4, "mean_bond_length_angstrom": 2.025, "formation_energy_ev_per_atom": -1.85, "static_dielectric_constant": 12.939, "refractive_index": 2.058, "bulk_modulus_gpa": 117.789, "shear_modulus_gpa": 51.296, "electronic_dielectric_constant": 4.062, "hse06_gap_between_levels_at_gamma_ev": 2.761, "failures": [], "structure_from_the_learned_potential": {"cubic_cell_side_angstrom": 10.66, "positions_angstrom": {"Ga": [[1.815, 9.896, 3.466], [3.254, 1.3, 5.08], [2.063, 7.12, 10.297], [0.27, 5.448, 8.444], [0.926, 7.923, 5.855], [0.705, 2.21, 8.637], [7.495, 9.852, 6.992], [5.43, 1.516, 7.571], [8.527, 2.105, 6.956], [4.783, 7.17, 0.167], [4.352, 0.266, 2.163], [10.361, 8.426, 1.043], [0.221, 0.601, 6.051]], "In": [[4.52, 8.915, 8.197], [10.595, 9.618, 8.649], [9.002, 6.167, 5.406]], "O": [[9.901, 5.207, 9.945], [7.113, 3.09, 6.008], [3.027, 7.299, 1.222], [5.781, 9.304, 6.582], [5.985, 8.223, 9.688], [5.55, 4.287, 2.613], [2.832, 0.829, 3.091], [4.886, 9.4, 3.041], [9.517, 1.266, 2.227], [9.596, 3.941, 1.701], [10.16, 2.215, 10.109], [4.985, 1.544, 5.767], [8.884, 10.248, 5.942], [1.756, 1.787, 6.097], [9.708, 2.08, 5.443], [1.311, 0.42, 9.567], [7.198, 2.357, 0.386], [1.961, 5.55, 9.29], [5.308, 3.203, 8.411], [2.515, 2.725, 9.015], [2.483, 4.794, 1.883], [8.144, 3.468, 8.305], [9.552, 10.008, 10.601], [7.434, 4.959, 0.351], [6.921, 10.132, 0.975], [4.273, 0.385, 8.493], [0.322, 10.595, 4.297], [0.867, 9.762, 1.775], [1.792, 8.104, 4.053], [7.488, 10.491, 3.617], [2.872, 4.277, 6.776], [0.579, 8.09, 10.002], [2.003, 5.505, 4.757], [3.92, 10.378, 0.527], [4.152, 2.613, 0.724], [0.303, 3.761, 7.573], [7.178, 0.902, 7.671], [4.699, 5.257, 10.351], [8.762, 7.478, 0.333], [4.899, 5.651, 7.613], [0.885, 9.518, 6.816], [0.235, 6.766, 1.886], [5.586, 4.911, 5.137], [10.09, 4.571, 4.79], [3.695, 2.988, 4.16], [10.134, 1.075, 7.736], [3.564, 7.717, 6.408], [5.582, 1.503, 2.733], [1.021, 2.904, 3.711], [3.564, 7.714, 9.458], [0.276, 6.525, 6.942], [8.48, 9.04, 8.339], [8.069, 5.898, 3.3], [1.756, 1.916, 0.943], [7.707, 6.118, 6.919], [9.946, 7.89, 4.921], [8.882, 8.648, 2.457], [7.654, 2.743, 3.417], [3.143, 10.087, 5.091], [6.512, 7.846, 4.367], [4.141, 6.777, 3.936], [6.016, 7.18, 1.649]], "Sn": [[9.274, 9.608, 4.139], [7.476, 1.207, 2.058], [4.609, 8.713, 4.942], [8.756, 3.581, 10.239], [6.801, 8.847, 2.575], [6.038, 6.045, 3.416], [5.799, 2.899, 4.356], [9.657, 3.0, 3.549], [0.169, 0.76, 0.739], [3.188, 1.177, 10.126], [9.066, 5.849, 1.48], [7.749, 8.959, 10.167], [2.616, 2.943, 2.419], [5.745, 3.833, 0.686], [6.62, 4.555, 7.318], [1.149, 3.783, 5.659], [2.126, 6.448, 2.872], [3.786, 5.767, 5.8], [3.595, 4.456, 8.733]]}}, "structure_relaxed_by_dft": {"cubic_cell_side_angstrom": 10.633, "positions_angstrom": {"Ga": [[1.807, 9.909, 3.377], [3.239, 1.313, 5.085], [2.048, 7.119, 10.241], [0.254, 5.427, 8.442], [1.214, 7.884, 5.879], [0.705, 2.192, 8.586], [7.397, 9.733, 6.949], [5.446, 1.574, 7.545], [8.5, 2.079, 6.946], [4.761, 7.141, 0.187], [4.358, 0.259, 2.127], [10.326, 8.412, 1.002], [0.242, 0.571, 6.026]], "In": [[4.475, 9.029, 8.315], [10.503, 9.581, 8.575], [9.152, 6.243, 5.507]], "O": [[9.854, 5.21, 9.942], [7.076, 3.056, 6.024], [3.05, 7.302, 1.18], [5.64, 9.179, 6.599], [5.919, 8.265, 9.735], [5.546, 4.29, 2.622], [2.847, 0.843, 3.084], [4.85, 9.375, 3.054], [9.501, 1.288, 2.206], [9.577, 3.942, 1.711], [10.126, 2.228, 10.061], [4.975, 1.542, 5.749], [8.87, 9.975, 5.963], [1.732, 1.8, 6.099], [9.619, 1.965, 5.393], [1.3, 0.432, 9.515], [7.176, 2.347, 0.405], [1.94, 5.513, 9.288], [5.305, 3.255, 8.39], [2.515, 2.756, 8.989], [2.525, 4.792, 1.858], [8.108, 3.462, 8.292], [9.49, 10.004, 10.558], [7.402, 4.962, 0.363], [6.878, 10.117, 1.014], [4.268, 0.478, 8.495], [0.327, 10.574, 4.254], [0.844, 9.758, 1.721], [2.004, 8.148, 3.91], [7.533, 10.458, 3.638], [2.852, 4.253, 6.747], [0.568, 8.092, 9.931], [1.946, 5.518, 4.71], [3.871, 10.34, 0.494], [4.15, 2.589, 0.76], [0.275, 3.745, 7.549], [7.148, 0.835, 7.622], [4.69, 5.243, 10.321], [8.731, 7.457, 0.311], [4.871, 5.693, 7.537], [0.92, 9.506, 6.804], [0.264, 6.754, 1.838], [5.597, 4.871, 5.146], [10.01, 4.507, 4.873], [3.678, 3.019, 4.168], [10.074, 1.04, 7.707], [3.215, 7.621, 6.305], [5.579, 1.482, 2.754], [1.014, 2.916, 3.703], [3.555, 7.62, 9.341], [0.281, 6.543, 6.965], [8.394, 8.969, 8.334], [8.113, 5.901, 3.32], [1.735, 1.923, 0.952], [7.713, 6.144, 6.894], [10.227, 7.808, 4.787], [8.848, 8.572, 2.456], [7.626, 2.763, 3.406], [3.106, 10.089, 5.145], [6.49, 7.839, 4.409], [4.185, 6.715, 3.939], [6.016, 7.161, 1.678]], "Sn": [[9.315, 9.488, 4.139], [7.474, 1.197, 2.082], [4.467, 8.651, 4.924], [8.718, 3.581, 10.224], [6.773, 8.831, 2.626], [6.101, 6.025, 3.448], [5.786, 2.886, 4.347], [9.619, 2.994, 3.557], [0.144, 0.777, 0.705], [3.153, 1.22, 10.114], [9.045, 5.848, 1.482], [7.705, 8.955, 10.171], [2.609, 2.947, 2.42], [5.73, 3.829, 0.698], [6.617, 4.587, 7.268], [1.135, 3.78, 5.646], [2.123, 6.449, 2.816], [3.755, 5.705, 5.734], [3.59, 4.489, 8.694]]}}, "run_times": ["r²SCAN response to a field in our DFT code, 4 runs (97 to 102 atoms): 26 to 35 s each on one H100."]}